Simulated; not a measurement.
{"formula": "MgVF6", "space_group": "C2", "property": "band gap", "method": {"name": "HSE06, without phonons or spin–orbit coupling", "program": "dft", "known_error": "In our tests on 44 magnetic insulators of 3d metals, HSE06 missed the measured gap, mostly an edge of absorption, by 0.7 eV on average, and was usually too wide."}, "notes": ["Excitations within a partly filled d shell can absorb light far below this gap.", "Coordinates of k are in the reciprocal axes of the conventional cell.", "The remaining notes are on the crystal's structure and ground state.", "r²SCAN+U can choose the wrong magnetic order, or give one to a crystal that really has none.", "A U can give moments to a compound with one d electron that really has none, as it does the metal SrVO₃, and VO₂, whose ions really pair.", "With a U, an order of the d orbitals can distort a crystal far more than it really does."], "caution": "The crystal's structure or ground state is in some doubt; see the notes after the results.", "structure": {"cell": {"a": 4.869, "b": 8.257, "c": 4.569, "beta": 90.59}, "sites": [["Mg", "2a", 0, 0, 0], ["V", "2b", 0, 0.663, 0.5], ["F", "4c", 0.1393, 0.825, 0.2638], ["F", "4c", 0.1682, 0.5179, 0.2581], ["F", "4c", 0.1887, 0.1583, 0.258]], "relaxed_in": "r²SCAN+U (U = 1 eV on V)", "starting_structure": "a calculated one from the Alexandria database"}, "values": {"band_gap_eV": 3.23, "gap_type": "direct", "valence_top_at": "zone-boundary point k = (0, 1, 0)", "conduction_bottom_at": "zone-boundary point k = (0, 1, 0)", "least_direct_gap_eV": 3.23, "sizes_of_the_largest_moments_within_atomic_spheres_μB": {"V": 0.78}}, "ground_state": {"method": "r²SCAN+U", "program": "dft", "energy_above_hull_meV_per_atom": 19, "band_gap_eV": 1.33, "magnetic_order": "ferromagnetic", "kind_of_order_is_decided_in_this_method": false}, "notes_on_the_results": {"notes": ["Both edges belong to the majority spin.", "The remaining notes are on the crystal's structure and ground state.", "The crystal's relaxation began in space group P312 with 8 atoms in the primitive cell, and didn't keep that symmetry.", "The crystal lies 19 meV per atom above another structure of this formula, one from the Materials Project in space group P-1.", "The magnetic order is undecided, since the lowest states are too close to rank with confidence.", "The gap depends on the order: in r²SCAN+U and on the same k-points, another state, with opposed spins and no net moment, has a gap that is 0.13 eV wider."]}, "run_times": {"this_property": ["HSE06 single point with band energies (8 atoms, 80 k-points, bands at 5 k-points, spin-polarised): 14 s on 16 vCPUs (AMD EPYC)."]}}